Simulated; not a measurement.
{"formula": "Mg8Ir2In", "space_group": "C2/m", "property": "Mössbauer parameters", "of": {"nucleus": "193Ir"}, "method": {"name": "r²SCAN", "program": "dft", "known_error": "These runs use's own PAW data, which differ from the ground state's."}, "notes": ["Spin–orbit coupling is left out, which can move the gradients at and beside Ir and In. In our tests it moved some heavy elements' by next to nothing, and Bi's in Bi₂Se₃ by over half."], "values": {"sites": {"Ir": {"isomer_shift_mm_per_s": 1.33, "quadrupole_splitting_mm_per_s": -0.68, "Vzz_1e21_V_per_m2": -4.09, "asymmetry": 0.72, "Vzz_axis": "along c"}}}, "structure": {"cell": {"a": 8.105, "b": 11.829, "c": 4.908, "beta": 101.54}, "sites": [["Mg", "4g", 0, 0.256, 0], ["Mg", "4i", 0.3785, 0, 0.195], ["Mg", "8j", 0.1895, 0.1368, 0.5703], ["Ir", "4h", 0, 0.3237, 0.5], ["In", "2a", 0, 0, 0]], "relaxed_in": "r²SCAN", "starting_structure": "a calculated one from the Alexandria database"}, "ground_state": {"method": "r²SCAN", "program": "dft", "energy_above_hull_meV_per_atom": 85, "magnetic_order": "none"}, "notes_on_the_results": {"notes": ["The parameters are for atoms at rest. Velocities are for the γ ray of 73 keV. The splitting has the sign of eQVzz, for the ground level's tabulated quadrupole moment Q of +751 mb (Stone, IAEA, INDC(NDS)-0833, 2021).", "At Ir, a coarser mesh of k-points changes the quadrupole splitting by 0.06 mm/s.", "By Löwdin's projections in the DFT code, Ir's d orbitals hold 8.96 electrons, and dxy + dx²−y² − (dxz + dyz)/2 − dz² is −0.02, with z along the axis of Vzz. These counts move charge from anions to cations, so they compare only between sites with like neighbours, and to about 0.03 electron. A positive imbalance makes Vzz more positive, but uneven p orbitals, which aren't counted, often outweigh it.", "The isomer shift is against Ir metal, from the density at the nucleus by a straight line that is fitted to the measured shifts of 7 sites. So few sites make the known error itself unsure, and five of them are complex ions, which we calculated in salts of our own choice."]}, "run_times": {"this_property": ["r²SCAN single point with electric field gradients (11 atoms, 896 k-points): 89 s on 4 vCPUs (Intel Xeon).", "r²SCAN single point with electric field gradients on a coarser k-mesh as a check (11 atoms, 441 k-points): 79 s on 4 vCPUs (Intel Xeon).", "r²SCAN single point (11 atoms, 441 k-points): 24 s on 16 vCPUs (Intel Xeon).", "Together these used 18 vCPU-minutes."]}}